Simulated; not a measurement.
{"formula": "HfZr3C4", "space_group": "Pm-3m", "property": "surface energy and work function", "of": {"face": "(1 1 0)", "termination": "half a plane of Zr2C2, with HfZrC2 at 1.66 Å beneath it as cut"}, "method": {"name": "r²SCAN on a slab", "program": "dft", "known_error": "In our r²SCAN tests, work functions were 0.2 eV too low on average and up to 0.7 (37 faces of 16 crystals), and five elements' mean surface energies within 21% of measurement; compounds' are untested."}, "notes": ["The surface stress is rough: in our test on one face of a metal, it went from 0.8 to 1.9 N/m with the mesh and the thickness.", "The cut leaves half of one plane on each side, and a face that ends in a whole plane can have very different values.", "The cut breaks 19.3 Zr–C (2.35 Å) and 6.4 Hf–C (2.35 Å) bonds per nm², for the two new faces together.", "The slab is bare and stoichiometric. A learned potential (PET-OMat) chose its cut and starting positions, from which r²SCAN relaxed it. A reconstruction may have been missed, and no other thickness was tried.", "The values leave out spin–orbit coupling."], "values": {"surface_energy_J_per_m2": 2.63, "work_function_eV": 3.71, "tensile_surface_stress_averaged_over_directions_N_per_m": 0.9, "outer_atoms_move_out_from_slab_middle_A": {"Zr": -0.18, "C": -0.2}}, "structure": {"cell": {"a": 4.694}, "sites": [["Hf", "1a", 0, 0, 0], ["Zr", "3c", 0, 0.5, 0.5], ["C", "1b", 0.5, 0.5, 0.5], ["C", "3d", 0.5, 0, 0]], "relaxed_in": "r²SCAN", "starting_structure": "a calculated one from the Alexandria database", "slab": {"atoms": 32, "thickness_A": 13.3, "surface_cell": {"a": 4.69, "b": 6.64, "gamma": 90.0}}}, "ground_state": {"method": "r²SCAN", "program": "dft", "energy_above_hull_meV_per_atom": 4, "magnetic_order": "none"}, "run_times": {"this_property": ["The learned potential PET-OMat, first guess at the structure, which DFT may not use (8 atoms): 7 s on 4 vCPUs (Intel Xeon).", "The learned potential PET-OMat, screening and relaxations of candidate slabs, 3 runs (at most 112 atoms): from 28 s (1 face) to 65 s (7 faces) on 16 vCPUs (AMD EPYC), summing to 2.0 min.", "r²SCAN relaxation in a fixed cell (24 atoms, 64 k-points, cell with vacuum, 4 steps): 37 s on 4 vCPUs (Intel Xeon 6975P-C).", "r²SCAN single point, 2 runs: 23 s (8 atoms, 2,016 k-points) and 42 s (24 atoms, 144 k-points, cell with vacuum) on 4 vCPUs.", "r²SCAN relaxation in a fixed cell, 2 runs (cell with vacuum, 5 steps): 32 s (32 atoms, 48 k-points) and 67 s (40 atoms, 32 k-points) on 16 vCPUs.", "r²SCAN single point, 2 runs (cell with vacuum): 41 s (32 atoms, 108 k-points) and 54 s (40 atoms, 72 k-points) on 16 vCPUs (AMD EPYC).", "r²SCAN single point, 2 runs (8 atoms): 39 s (2,160 k-points) and 42 s (2,232 k-points) on 4 vCPUs (AMD EPYC).", "Together these used 97 vCPU-minutes.", "These runs were for 3 cuts of its faces together."]}}